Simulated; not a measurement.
{"formula": "Zr2CoNi", "space_group": "P2_1/m", "property": "magnetic moments under pressure", "method": {"name": "r²SCAN, from cells of slightly less and more volume with the shape and atoms relaxed, at 0 K", "program": "dft", "known_error": "In our tests of r²SCAN on three strongly magnetic metals, the net moment's fall with pressure was within 12% of the measured one in two of them, but three times too small in YFe₂, and in 29 crystals whose d ln m/d ln V was 1 or more, another meta-GGA found no magnetic order in half, and typically differed by a factor of two in the rest."}, "notes": ["The remaining notes are on the crystal's structure and ground state.", "r²SCAN puts the magnetic metals Cr, Fe and Co too low in energy beside many of their compounds, so one that has been made can seem unstable, most of all where that element is among its competing phases.", "r²SCAN can give a metal moments that are too large, or that the real one lacks, and can choose the wrong order."], "caution": "The crystal's structure or ground state is in some doubt; see the notes after the results.", "structure": {"cell": {"a": 5.234, "b": 4.103, "c": 6.396, "beta": 107.71}, "sites": [["Zr", "2e", 0.2208, 0.25, 0.433], ["Zr", "2e", 0.2225, 0.25, 0.9291], ["Co", "2e", 0.6732, 0.25, 0.2903], ["Ni", "2e", 0.6672, 0.25, 0.7941]], "relaxed_in": "r²SCAN", "starting_structure": "a calculated one from the Alexandria database"}, "values": {"log_moment_slope_with_log_volume": 9.13, "hydrostatic_bulk_modulus_GPa": 128}, "ground_state": {"method": "r²SCAN", "program": "dft", "energy_above_hull_meV_per_atom": 57, "magnetic_order": "antiferromagnetic"}, "notes_on_the_results": {"notes": ["With 2% less and more volume (steps of 0.02 in ln V), and the shape and atoms relaxed, in the same magnetic order, the pressure changes by +2.57 and −2.53 GPa, which is a bulk modulus of 128 GPa. Each 1% of volume changes a by 0.37%, b by 0.44% and c by 0.23%, and the angles too.", "The integral of the spin density's size, which is 0.35 μB per atom, changes by −22.72% when squeezed and by +13.78% when stretched, so d ln m/d ln V is 9.13.", "The remaining notes are on the crystal's structure and ground state.", "Another structure of this formula, one from the Materials Project in space group Amm2, lies 9 meV per atom below the crystal."]}, "run_times": {"this_property": ["r²SCAN relaxation in a fixed cell, 10 runs (8 atoms, 648 k-points, spin-polarised): from 29 s (1 step) to 2.2 min (4 steps) on 16 vCPUs, summing to 13 min."]}}